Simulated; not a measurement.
{"formula": "YCo2GaC", "space_group": "Cmcm", "property": "electric field gradients and quadrupole couplings", "method": {"name": "r²SCAN", "program": "dft", "known_error": "In our tests on 74 crystals, none a known magnet or with a U, 83 quadrupole couplings lay typically 10% from the measured ones, but small ones can be far off, and in four salts with nearly degenerate d orbitals Fe's Mössbauer splittings were mostly 1.6 to 3 times too large."}, "notes": ["The gradients are for atoms at rest. Vzz is the tensor's principal value of largest size. A coupling is the size of eQVzz/h, for the isotope's tabulated quadrupole moment Q (Stone, IAEA, INDC(NDS)-0833, 2021).", "The gradients are those of the magnetic state, whose order, uneven filling of the orbitals or slight distortion can give a site a gradient or an asymmetry that the structure's symmetry forbids. Where it makes a site's atoms differ, the largest is given. An NQR line leaves out the hyperfine field of that order, which would split it.", "The remaining notes are on the crystal's structure and ground state.", "r²SCAN puts the magnetic metals Cr, Fe and Co too low in energy beside many of their compounds, so one that has been made can seem unstable, most of all where that element is among its competing phases."], "caution": "Some of these results are doubtful; see the notes after them.", "values": {"sites": {"Y": {"Vzz_1e21_V_per_m2": -3.01, "asymmetry": 0.26}, "Co": {"Vzz_1e21_V_per_m2": 4.68, "asymmetry": 0.64, "isotope": "59Co", "quadrupole_coupling_size_MHz": 47.5, "highest_NQR_line_MHz": 9.74}, "Ga": {"Vzz_1e21_V_per_m2": 6.14, "asymmetry": 0.21, "Vzz_axis": "along b", "isotope": "69Ga", "quadrupole_coupling_size_MHz": 25.4, "highest_NQR_line_MHz": 12.8}, "C": {"Vzz_1e21_V_per_m2": -2.73, "asymmetry": 0.33}}}, "structure": {"cell": {"a": 3.804, "b": 10.524, "c": 6.824}, "sites": [["Y", "4c", 0, 0.4485, 0.25], ["Co", "8f", 0, 0.1602, 0.0617], ["Ga", "4c", 0, 0.7294, 0.25], ["C", "4a", 0, 0, 0]], "relaxed_in": "r²SCAN", "starting_structure": "a calculated one from the Alexandria database"}, "ground_state": {"method": "r²SCAN", "program": "dft", "energy_above_hull_meV_per_atom": 39, "magnetic_order": "antiferromagnetic"}, "notes_on_the_results": {"notes": ["By Löwdin's projections, Ga's p orbital along the axis of Vzz holds 0.82 electrons, and the two across it 0.91 each on average. These counts move charge from anions to cations, so they compare only between sites with like neighbours, and to about 0.03 electron. In our tests an imbalance of under 0.2 electron followed the gradient poorly.", "At Y, Co and C, a coarser mesh of k-points may change the gradient by up to a quarter, or by 0.04 × 10²¹ V/m² where it is small.", "The remaining notes are on the crystal's structure and ground state.", "DFT often gives a metal weak moments that the real one lacks, so this one's may not be real."]}, "run_times": {"this_property": ["r²SCAN single point with electric field gradients, 2 runs (20 atoms, spin-polarised): 43 s (336 k-points) and 50 s (672 k-points) on 16 vCPUs (AMD EPYC).", "r²SCAN single point (20 atoms, 400 k-points, spin-polarised): 56 s on 16 vCPUs (AMD EPYC).", "Together these used 40 vCPU-minutes."]}}